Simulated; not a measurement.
{"formula": "Ni3Pd2Pt3", "space_group": "Pmmm", "property": "orbital make-up of the electronic states", "method": {"name": "r²SCAN, with Löwdin's projections of the states", "program": "our DFT code", "known_error": "In our tests on 61 crystals, our DFT code and VASP agreed within 0.05 eV on a centre and 1 point on a share nine times in ten, but another choice of orbitals often changes a share by 10 to 60% of itself, and typically moves a centre by 0.1 eV, or by 0.3 for an early metal's d and 0.7 for a metal's p."}, "notes": ["Our DFT code projects the states on free atoms' orbitals, made orthogonal by Löwdin's method, and our own script averages over energy, so counts and shares are approximate.", "A shell's centre is the mean energy of the middle 80% of its filled states, over all its element's atoms, and its marks are the means around their 10% and 90% points. Its count includes its share of the bonds, so a formally empty shell has one too.", "Energies are from the Fermi level, and states are counted down to −12 eV. A shell may have gaps between its marks, so its centre is a mean and needn't be a level. Weight in a distant band can pull a mark far out, and the centre too.", "Densities of states are of both spins, and are converged to about 5%, except beside narrow peaks and in dips. Those at the Fermi level are averaged over about 0.1 eV, so beside a steep edge they take in its tail.", "The rest of the states lies in shells that aren't named, such as most elements' outer s, or in no orbital, as between the atoms. Most metals' empty p shells aren't projected on, so their neighbours' counts and shares take in part of that weight.", "These states are calculated without spin–orbit coupling, which would split Pt 5d.", "The remaining notes are on the crystal's structure and ground state.", "r²SCAN can give a metal moments that are too large, or that the real one lacks, and can choose the wrong order."], "values": {"filled_shells": {"Ni 3d": {"electrons_per_atom": 8.7, "centre_eV": -2.04, "lower_mark_eV": -4.2, "upper_mark_eV": -0.6}, "Pd 4d": {"electrons_per_atom": 9.3, "centre_eV": -3.3, "lower_mark_eV": -5.6, "upper_mark_eV": -1.0}, "Pt 5d": {"electrons_per_atom": 9.0, "centre_eV": -3.47, "lower_mark_eV": -5.8, "upper_mark_eV": -0.8}}, "states_at_the_fermi_level_per_eV_per_atom": 1.2, "mean_states_per_eV_per_atom_in_ranges_from_the_fermi_level": {"−1.5 to 0 eV": 1.6, "−0.3 to 0 eV": 1.13, "0 to 0.3 eV": 1.2, "0 to 1.5 eV": 0.61}, "shares_at_the_fermi_level_percent": {"Ni 3d": 52, "Pt 5d": 25, "Pd 4d": 16, "the rest": 7}, "states_at_the_fermi_level_per_eV_per_atom_of_its_element": {"Ni 3d": 1.65, "Pd 4d": 0.78, "Pt 5d": 0.79}}, "structure": {"cell": {"a": 3.715, "b": 3.848, "c": 7.637}, "sites": [["Ni", "1a", 0, 0, 0], ["Ni", "2r", 0, 0.5, 0.2468], ["Pd", "2s", 0.5, 0, 0.2399], ["Pt", "1c", 0, 0, 0.5], ["Pt", "1f", 0.5, 0.5, 0], ["Pt", "1h", 0.5, 0.5, 0.5]], "relaxed_in": "r²SCAN", "starting_structure": "a calculated one from the Alexandria database"}, "ground_state": {"method": "r²SCAN", "program": "our DFT code", "energy_above_hull_meV_per_atom": 59, "magnetic_order": "ferromagnetic"}, "notes_on_the_results": {"notes": ["Within 1.5 eV of the Fermi level the density of states, per eV and atom and averaged over about 0.1 eV, is highest (2.18) at −1.45 eV. Within 1.5 eV of the Fermi level it is lowest (0.23) at the upper end of that range."]}, "run_times": {"this_property": ["Our DFT code, r²SCAN single point with density of states (8 atoms, 450 k-points, 2,754-point k-mesh for the density of states, spin-polarised): 43 s on 16 vCPUs (AMD EPYC)."]}}